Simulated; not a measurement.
{"formula": "AgSn4", "space_group": "P4/nbm", "property": "orbital make-up of the electronic states", "method": {"name": "r²SCAN, with Löwdin's projections of the states", "program": "our DFT code", "known_error": "In our tests on 61 crystals, our DFT code and VASP agreed within 0.05 eV on a centre and 1 point on a share nine times in ten, but another choice of orbitals often changes a share by 10 to 60% of itself, and typically moves a centre by 0.1 eV, or by 0.3 for an early metal's d and 0.7 for a metal's p."}, "notes": ["Our DFT code projects the states on free atoms' orbitals, made orthogonal by Löwdin's method, and our own script averages over energy, so counts and shares are approximate.", "A shell's centre is the mean energy of the middle 80% of its filled states, over all its element's atoms, and its marks are the means around their 10% and 90% points. Its count includes its share of the bonds, so a formally empty shell has one too.", "Energies are from the Fermi level, and states are counted down to −12 eV, or −17 for Sn 5s and Sn 5p. A shell may have gaps between its marks, so its centre is a mean and needn't be a level. Weight in a distant band can pull a mark far out, and the centre too.", "Densities of states are of both spins, and are converged to about 5%, except beside narrow peaks and in dips. Those at the Fermi level are averaged over about 0.1 eV, so beside a steep edge they take in its tail.", "The rest of the states lies in shells that aren't named, such as most elements' outer s, or in no orbital, as between the atoms. Most metals' empty p shells aren't projected on, so their neighbours' counts and shares take in part of that weight.", "These states are calculated without spin–orbit coupling, which would split Sn 5p.", "The remaining notes are on the crystal's structure and ground state.", "r²SCAN puts grey tin, the reference for Sn, about 0.1 eV per atom too far below white tin, the metal (against the real difference in Mehl et al., arXiv:2010.07168). So a metal's formation energy can be about 0.1 eV too high for each Sn atom, as our fit to measured intermetallics also finds, with a wide scatter. That changes its energy above the hull only where elemental Sn is a competing phase."], "structure": {"origin_choice": 2, "cell": {"a": 6.476, "c": 6.175}, "sites": [["Ag", "2a", 0.25, 0.25, 0], ["Sn", "8m", 0.0679, 0.9321, 0.2766]], "relaxed_in": "r²SCAN", "starting_structure": "a calculated one, made by putting other elements into a structure from the Materials Project or the Crystallography Open Database and relaxing it with the learned potential PET-OMat"}, "values": {"filled_shells": {"Ag 4d": {"electrons_per_atom": 9.7, "centre_eV": -5.52, "lower_mark_eV": -6.5, "upper_mark_eV": -4.5}, "Sn 5s": {"electrons_per_atom": 1.7, "centre_eV": -6.76, "lower_mark_eV": -9.9, "upper_mark_eV": -1.9}, "Sn 5p": {"electrons_per_atom": 2.4, "centre_eV": -3.22, "lower_mark_eV": -8.1, "upper_mark_eV": -0.6}}, "states_at_the_fermi_level_per_eV_per_atom": 0.49, "mean_states_per_eV_per_atom_in_ranges_from_the_fermi_level": {"−1.5 to 0 eV": 0.45, "−0.3 to 0 eV": 0.46, "0 to 0.3 eV": 0.41, "0 to 1.5 eV": 0.43}, "shares_at_the_fermi_level_percent": {"Sn 5p": 75, "Sn 5s": 16, "Ag 4d": 3, "the rest": 6}, "states_at_the_fermi_level_per_eV_per_atom_of_its_element": {"Ag 4d": 0.08, "Sn 5s": 0.1, "Sn 5p": 0.46}}, "ground_state": {"method": "r²SCAN", "program": "our DFT code", "energy_above_hull_meV_per_atom": 151, "magnetic_order": "none"}, "notes_on_the_results": {"notes": ["Within 1.5 eV of the Fermi level the density of states, per eV and atom and averaged over about 0.1 eV, is highest (0.54) at the lower end of that range. Within 1.5 eV of the Fermi level it is lowest (0.36) at +0.25 eV."]}, "run_times": {"this_property": ["Our DFT code, r²SCAN single point with density of states (10 atoms, 6×6×6 k-mesh, 1,100-point k-mesh for the density of states): 22 s on 16 vCPUs (AMD EPYC)."]}}